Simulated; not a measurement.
{"material": "amorphous C₇₃Si₁₉H₈ at 2.901 g/cm³", "family": "covalent amorphous films", "design": {"base": "C", "second": "Si", "second_percent": 19, "third": "H", "third_percent": 8, "fourth": null, "fourth_percent": 0, "packing": 102}, "nominal_atomic_percent": {"C": 73.0, "H": 8.0, "Si": 19.0}, "method": "One cell of this glass, which learned potentials quenched from the melt and DFT then relaxed. One cell's values scatter about the glass's. Springs hindered gas molecules from forming while it was hot, and where there is Si they also hinder any O from bonding to C or H. The density is an input. So fast a quench leaves far more dangling bonds than a real film has, and the composition may really crystallise or unmix. VASP then calculated the cells in r²SCAN+rVV10 at one k-point, without spin. A cell counts as relaxed if no force is over 0.15 eV/Å. A learned potential proposes how the ions follow a strain or a field, and directions in which it slides are pinned. That can leave one cell's modulus a fifth too high. The moduli are Voigt's averages, an upper bound. Neighbours are counted within 0.4 Å of the sum of their covalent radii but not across four-membered rings, and their means are over the atoms other than hydrogen. The mean bond length averages each kind of bond's median, and leaves out bonds to hydrogen. The formation energy is from the elements' crystals and molecules, whose runs had their own cutoff and k-meshes, with no correction. The electrons' responses are plain r²SCAN's. The spectrum is of independent electrons on a finer mesh, with the empty bands raised by HSE06's shift. The index is at 633 nm, from ε∞ in a finite field, with that spectrum's dispersion. A defect's absorption can pull a cell's index below √ε∞.", "check_against_measurements": {"summary": "Against measurements on deposited films, at their measured densities, this method's mean error, and its root-mean-square error in a change, were: Young's modulus 15% high and 31% (9 cases, and 4 with no value); index 31% high and 76% (10 cases, and 7 with no value); dielectric constant κ 4% low and 23% (13 cases, and 1 with no value). Over amorphous materials of all sorts, they were 1% high and 2% for 50 bond lengths, and 1% high and 13% for 53 coordination numbers. The index did no better than predicting no change. No formation energy or thermal conductivity was compared.", "properties": {"Young's modulus": {"bar": "missed, with an error in a change of 31%, against a bar of 22% and 143% for predicting no change", "least_change_taken_as_resolved": "37%"}, "dielectric constant κ": {"bar": "missed, with an error in a change of 23%, against a bar of 15% and 40% for predicting no change", "least_change_taken_as_resolved": "27%"}, "mean bond length": {"bar": "missed, with an error in a change of 2.7% among films, against a bar of 2% and 22% for predicting no change", "least_change_taken_as_resolved": "4%"}, "mean coordination number": {"bar": "missed, with an error in a change of 13% (15% among films), against a bar of 10% and 69% for predicting no change", "least_change_taken_as_resolved": "17%"}}, "failed": {"refractive index": "an error in a change of 76%, against a bar of 3.5% and 18% for predicting no change"}}, "atoms_in_the_cell": {"C": 79, "H": 10, "Si": 20}, "density_g_per_cm3": 2.901, "youngs_modulus_gpa": 363.202, "mean_coordination": 3.818, "mean_bond_length_angstrom": 1.699, "formation_energy_ev_per_atom": 0.523, "pressure_gpa": 8.899, "bulk_modulus_gpa": 216.722, "shear_modulus_gpa": 148.77, "hse06_gap_between_levels_at_gamma_ev": 0.256, "failures": ["It gave no response to a field. Its gap in r²SCAN is under 0.25 eV, which is too narrow for a finite field."], "structure_from_the_learned_potential": {"cubic_cell_side_angstrom": 9.548, "positions_angstrom": {"C": [[7.092, 2.191, 4.681], [7.83, 9.531, 3.765], [4.795, 2.603, 2.53], [0.213, 7.683, 7.373], [0.856, 8.251, 6.227], [3.677, 4.501, 0.331], [8.021, 5.46, 0.854], [9.429, 0.081, 8.622], [2.78, 1.019, 1.542], [3.643, 8.791, 3.18], [3.068, 5.027, 8.564], [2.069, 8.271, 9.052], [1.931, 0.206, 4.709], [2.81, 0.016, 6.947], [6.967, 0.676, 5.102], [3.0, 8.898, 8.141], [7.629, 6.369, 6.759], [4.812, 8.001, 3.085], [8.603, 7.191, 4.463], [7.379, 0.545, 6.564], [8.657, 2.13, 8.657], [4.308, 1.59, 1.377], [7.728, 7.537, 2.233], [1.013, 9.441, 0.07], [7.806, 6.016, 2.229], [3.343, 9.53, 4.331], [8.972, 7.88, 1.323], [4.825, 5.41, 0.844], [9.155, 3.86, 6.414], [0.724, 7.162, 1.984], [7.539, 8.056, 3.679], [3.562, 5.362, 6.229], [0.411, 6.25, 7.518], [4.383, 0.309, 5.139], [4.101, 0.65, 6.53], [8.538, 4.23, 7.597], [5.501, 5.353, 7.951], [2.644, 9.024, 2.11], [7.837, 3.342, 8.544], [1.75, 6.305, 1.229], [1.853, 4.258, 4.681], [6.647, 5.435, 3.085], [2.13, 4.866, 6.035], [6.148, 6.118, 6.807], [5.798, 5.584, 5.45], [8.298, 0.841, 9.392], [1.897, 1.115, 0.245], [0.533, 4.651, 4.199], [0.328, 7.896, 4.825], [1.39, 7.066, 5.419], [4.046, 5.317, 7.545], [5.898, 7.446, 9.384], [6.478, 0.357, 7.608], [5.566, 6.047, 9.309], [1.159, 8.693, 2.471], [8.123, 5.994, 5.325], [4.776, 8.366, 0.206], [8.53, 5.682, 7.835], [9.119, 8.282, 8.345], [0.973, 5.835, 6.171], [9.167, 0.462, 4.11], [8.295, 6.137, 9.263], [8.413, 7.583, 9.42], [4.039, 5.206, 3.766], [4.344, 9.031, 8.502], [8.592, 0.791, 1.406], [6.847, 5.498, 4.578], [4.424, 5.442, 5.117], [0.796, 9.081, 3.916], [5.9, 8.249, 4.093], [0.059, 2.546, 5.945], [5.692, 0.155, 4.535], [6.952, 0.165, 9.073], [5.068, 0.211, 7.552], [7.05, 8.184, 9.231], [0.139, 9.199, 1.396], [1.761, 9.373, 6.102], [7.283, 0.595, 2.315], [9.379, 5.039, 5.477]], "H": [[6.841, 7.818, 1.698], [7.737, 7.442, 6.847], [3.372, 2.356, 8.476], [5.79, 2.986, 6.699], [2.396, 7.124, 5.027], [2.569, 1.034, 8.948], [9.129, 0.38, 5.204], [5.754, 7.645, 4.985], [5.66, 7.107, 6.863], [6.744, 2.899, 5.414]], "Si": [[9.224, 2.452, 1.999], [6.073, 1.609, 3.331], [0.935, 2.729, 9.271], [3.505, 3.478, 3.788], [2.235, 3.617, 7.506], [3.742, 2.49, 6.026], [1.714, 2.227, 4.992], [1.701, 6.388, 8.887], [1.898, 2.353, 2.571], [9.031, 1.221, 7.125], [5.723, 0.251, 1.031], [4.92, 6.215, 2.572], [8.855, 2.39, 4.212], [4.374, 2.779, 9.477], [2.087, 4.401, 1.326], [5.898, 4.017, 1.987], [3.125, 7.753, 0.898], [9.426, 6.034, 3.17], [6.034, 3.476, 8.071], [7.784, 3.706, 0.799]]}}, "structure_relaxed_by_dft": {"cubic_cell_side_angstrom": 9.548, "positions_angstrom": {"C": [[7.034, 2.172, 4.723], [7.801, 9.513, 3.768], [4.775, 2.614, 2.53], [0.209, 7.693, 7.383], [0.853, 8.265, 6.229], [3.683, 4.497, 0.335], [7.99, 5.45, 0.854], [9.428, 0.077, 8.634], [2.77, 1.017, 1.565], [3.637, 8.786, 3.17], [3.105, 5.056, 8.576], [2.05, 8.304, 9.044], [1.913, 0.198, 4.711], [2.779, 0.079, 6.952], [6.952, 0.648, 5.116], [2.986, 8.938, 8.122], [7.649, 6.366, 6.752], [4.839, 8.06, 2.995], [8.607, 7.175, 4.458], [7.402, 0.498, 6.562], [8.677, 2.14, 8.637], [4.301, 1.575, 1.385], [7.742, 7.524, 2.239], [1.009, 9.439, 0.075], [7.826, 5.997, 2.231], [3.319, 9.421, 4.371], [8.975, 7.873, 1.327], [4.86, 5.37, 0.873], [9.178, 3.87, 6.39], [0.734, 7.165, 1.98], [7.528, 8.044, 3.683], [3.577, 5.408, 6.251], [0.404, 6.251, 7.513], [4.363, 0.187, 5.178], [4.087, 0.689, 6.511], [8.539, 4.229, 7.558], [5.526, 5.348, 7.962], [2.633, 9.027, 2.117], [7.826, 3.336, 8.509], [1.74, 6.293, 1.201], [1.944, 4.385, 4.661], [6.658, 5.44, 3.088], [2.152, 4.92, 6.05], [6.17, 6.124, 6.816], [5.825, 5.599, 5.461], [8.311, 0.85, 9.394], [1.882, 1.122, 0.267], [0.621, 4.714, 4.186], [0.322, 7.899, 4.84], [1.408, 7.095, 5.441], [4.071, 5.337, 7.568], [5.922, 7.443, 9.381], [6.495, 0.364, 7.613], [5.609, 6.022, 9.34], [1.156, 8.682, 2.47], [8.146, 5.989, 5.32], [4.765, 8.343, 0.142], [8.542, 5.68, 7.824], [9.106, 8.282, 8.353], [0.984, 5.858, 6.182], [9.146, 0.442, 4.122], [8.282, 6.126, 9.26], [8.425, 7.569, 9.438], [4.01, 5.268, 3.802], [4.342, 9.046, 8.469], [8.591, 0.8, 1.415], [6.864, 5.489, 4.583], [4.438, 5.483, 5.142], [0.781, 9.061, 3.922], [5.894, 8.228, 4.075], [0.068, 2.551, 5.899], [5.673, 0.107, 4.56], [6.973, 0.153, 9.07], [5.07, 0.257, 7.554], [7.07, 8.176, 9.218], [0.139, 9.198, 1.399], [1.684, 9.462, 6.133], [7.27, 0.572, 2.308], [9.422, 5.062, 5.474]], "H": [[6.854, 7.792, 1.698], [7.763, 7.439, 6.83], [3.46, 2.303, 8.402], [5.547, 2.996, 6.719], [2.412, 7.143, 5.033], [2.563, 1.077, 8.975], [9.107, 0.319, 5.208], [5.676, 7.573, 4.922], [5.683, 7.117, 6.887], [6.677, 2.866, 5.471]], "Si": [[9.191, 2.462, 2.046], [6.036, 1.596, 3.347], [0.949, 2.745, 9.249], [3.515, 3.491, 3.842], [2.265, 3.608, 7.453], [3.74, 2.521, 6.009], [1.74, 2.158, 4.938], [1.706, 6.418, 8.865], [1.896, 2.367, 2.584], [9.098, 1.195, 7.102], [5.71, 0.202, 1.085], [4.949, 6.232, 2.573], [8.79, 2.325, 4.244], [4.358, 2.752, 9.479], [2.055, 4.39, 1.275], [5.889, 4.013, 1.988], [3.115, 7.775, 0.879], [9.448, 6.038, 3.167], [6.025, 3.435, 8.076], [7.773, 3.692, 0.775]]}}, "run_times": ["melt and quenches on learned NEPs in LAMMPS, and an anneal on PET-MAD-S 1.6, 6 runs (104 to 109 atoms): 6,170 to 9,405 s each on 4 vCPUs (AMD EPYC).", "r²SCAN+rVV10 relaxation in VASP, 5 runs (104 to 109 atoms): 436 to 913 s each on 16 vCPUs (AMD EPYC).", "r²SCAN response to a field in VASP, 3 runs (104 atoms): 1,032 to 3,889 s each on 16 vCPUs (AMD EPYC).", "r²SCAN+rVV10 force constants in VASP, 2 runs (104 atoms): 482 to 680 s each on 16 vCPUs (AMD EPYC).", "r²SCAN+rVV10 elastic constants in VASP, 5 runs (104 to 109 atoms): 468 to 1,003 s each on 16 vCPUs (AMD EPYC).", "HSE06 levels in VASP, 4 runs (104 to 109 atoms): 67 to 187 s each on 16 vCPUs (AMD EPYC).", "r²SCAN optical spectrum in VASP, 4 runs (104 to 109 atoms): 290 to 433 s each on 16 vCPUs (AMD EPYC).", "r²SCAN+rVV10 force constants in VASP, with no result: 466 s on 16 vCPUs (AMD EPYC).", "a step, with no result: 7,709 s on 16 vCPUs (AMD EPYC).", "r²SCAN response to a field in VASP, with no result: 45 s on 16 vCPUs (AMD EPYC)."]}